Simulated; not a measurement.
{"formula": "MgZnSn2As4", "space_group": "I-4", "property": "electric field gradients and quadrupole couplings", "method": {"name": "r²SCAN+rVV10", "program": "dft", "known_error": "In our tests on 74 crystals, 83 quadrupole couplings of various elements lay typically 10% from the measured ones, and within 25% four times in five, though small ones can be far off."}, "notes": ["The gradients are for atoms at rest. Vzz is the tensor's principal value of largest size. A coupling is the size of eQVzz/h, for the isotope's tabulated quadrupole moment Q (Stone, IAEA, INDC(NDS)-0833, 2021). A site's number counts its element's sites in the structure's order.", "Spin–orbit coupling is left out, which can move the gradients at and beside Sn. In our tests it moved some heavy elements' by next to nothing, and Bi's in Bi₂Se₃ by over half."], "caution": "The crystal's structure or ground state is in some doubt; see the notes after the results.", "structure": {"cell": {"a": 5.942, "c": 11.85}, "sites": [["Mg", "2a", 0, 0, 0], ["Zn", "2c", 0, 0.5, 0.25], ["Sn", "2b", 0, 0, 0.5], ["Sn", "2d", 0, 0.5, 0.75], ["As", "8g", 0.2375, 0.2592, 0.1288]], "relaxed_in": "r²SCAN+rVV10", "starting_structure": "a calculated one from the Open Quantum Materials Database"}, "values": {"sites": {"Mg": {"Vzz_1e21_V_per_m2": -0.05, "asymmetry": 0.0, "isotope": "25Mg", "quadrupole_coupling_size_MHz": 0.243, "highest_NQR_line_MHz": 0.073}, "Zn": {"Vzz_1e21_V_per_m2": 0.45, "asymmetry": 0.0, "isotope": "67Zn", "quadrupole_coupling_size_MHz": 1.33, "highest_NQR_line_MHz": 0.399}, "Sn1": {"Vzz_1e21_V_per_m2": -0.95, "asymmetry": 0.0}, "Sn2": {"Vzz_1e21_V_per_m2": 1.5, "asymmetry": 0.0}, "As": {"Vzz_1e21_V_per_m2": -19.8, "asymmetry": 0.58, "Vzz_axis": "at 47° to its shortest bond (to Zn)", "isotope": "75As", "quadrupole_coupling_size_MHz": 149, "highest_NQR_line_MHz": 78.5}}}, "ground_state": {"method": "r²SCAN+rVV10", "program": "dft", "energy_above_hull_meV_per_atom": 8, "magnetic_order": "none"}, "notes_on_the_results": {"notes": ["By Löwdin's projections, As's p orbital along the axis of Vzz holds 1.64 electrons, and the two across it 1.23 each on average. These counts move charge from anions to cations, so they compare only between sites with like neighbours, and to about 0.03 electron. They can explain a change of tens of percent in a gradient, but no smaller one.", "The remaining notes are on the crystal's structure and ground state.", "At its size, the gap in r²SCAN+rVV10 is typically 20 to 40% too narrow, by our tests, and can be under half the real one."]}, "run_times": {"this_property": ["r²SCAN+rVV10 single point with electric field gradients (8 atoms, 200 k-points): 13 s on 4 vCPUs (AMD EPYC).", "r²SCAN+rVV10 single point (8 atoms, 200 k-points): 15 s on 4 vCPUs (AMD EPYC).", "Together these used 1.9 vCPU-minutes."]}}